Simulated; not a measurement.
{"formula": "C10H16O5", "space_group": "P-1", "property": "band gap", "method": {"name": "HSE06, without phonons or spin–orbit coupling, but for the values that name the coupling", "program": "dft", "known_error": "In our tests on crystals of molecules or rare-gas atoms, HSE06's gap was 2 to 4.6 eV narrower than our G₀W₀'s and 3.8 narrower than one measured band gap, though 0.3 above one edge of absorption."}, "notes": ["Coordinates of k are in the reciprocal axes of the conventional cell."], "values": {"band_gap_eV": 5.81, "gap_type": "indirect", "valence_top_at": "zone-boundary point k = (0.5, 0.5, 0.5)", "conduction_bottom_at": "zone-boundary point k = (0, 0.5, 0.5)", "least_direct_gap_eV": 5.88, "least_direct_gap_at": "zone-boundary point k = (0, 0.5, 0.5)", "band_gap_with_spin_orbit_eV": 5.81}, "structure": {"cell": {"a": 6.245, "b": 6.399, "c": 13.887, "alpha": 86.62, "beta": 89.63, "gamma": 64.22}, "sites": [["C", "2i", 0.0119, 0.4875, 0.3338], ["C", "2i", 0.0453, 0.2581, 0.6559], ["C", "2i", 0.1587, 0.7639, 0.3956], ["C", "2i", 0.1563, 0.0504, 0.911], ["C", "2i", 0.1612, 0.5392, 0.735], ["C", "2i", 0.1618, 0.4134, 0.8319], ["C", "2i", 0.2236, 0.1528, 0.821], ["C", "2i", 0.2622, 0.1391, 0.5926], ["C", "2i", 0.3219, 0.4368, 0.9065], ["C", "2i", 0.485, 0.0089, 0.7987], ["H", "2i", -0.0129, 0.5949, 0.5952], ["H", "2i", -0.029, 0.1565, 0.9277], ["H", "2i", -0.0165, 0.4908, 0.862], ["H", "2i", 0.1208, 0.9467, 0.3989], ["H", "2i", 0.1106, 0.723, 0.7444], ["H", "2i", 0.1925, 0.4038, 0.3064], ["H", "2i", 0.1884, 0.681, 0.4684], ["H", "2i", 0.1787, 0.8759, 0.8983], ["H", "2i", 0.2671, 0.0414, 0.9729], ["H", "2i", 0.3199, 0.6759, 0.3549], ["H", "2i", 0.3393, 0.4694, 0.7052], ["H", "2i", 0.4025, 1.0034, 0.1392], ["H", "2i", 0.4125, 0.4977, 0.0731], ["H", "2i", 0.4749, 0.8504, 0.5458], ["H", "2i", 0.4544, 0.9178, 0.2626], ["H", "2i", 0.4883, 0.1659, 0.2161], ["O", "2i", 0.0694, 0.137, 0.7475], ["O", "2i", 0.2838, 0.4288, 0.9935], ["O", "2i", 0.3342, 0.2516, 0.5377], ["O", "2i", 0.35, 0.9117, 0.5965], ["O", "2i", 0.503, 0.4681, 0.8721]], "relaxed_in": "r²SCAN+rVV10", "starting_structure": "a measured one from the Crystallography Open Database"}, "ground_state": {"method": "r²SCAN+rVV10", "program": "dft", "energy_above_hull_meV_per_atom": 127, "band_gap_eV": 4.53, "magnetic_order": "none"}, "notes_on_the_results": {"notes": ["Spin–orbit coupling doesn't change the gap in r²SCAN on this structure, and so is taken not to change HSE06's.", "The remaining notes are on the crystal's structure and ground state.", "Its volume ends 5% smaller than in the measured structure from which it began. The calculation leaves out thermal and zero-point expansion."]}, "run_times": {"this_property": ["HSE06 single point with band energies (62 atoms, 12 k-points, bands at 6 k-points): 37 s on 16 vCPUs (Intel Xeon).", "r²SCAN single point, 2 runs (62 atoms): 9 s (24 k-points) and 24 s (96 k-points) on 16 vCPUs (Intel Xeon).", "r²SCAN single point with band energies, 2 runs (62 atoms, 24 k-points): 12 s (bands at 29 k-points) and 20 s (bands at 84 k-points) on 16 vCPUs (Intel Xeon).", "r²SCAN+SOC single point with band energies (62 atoms, 24 k-points, with a search for the band edges over many further k-points): 25 s on 16 vCPUs (Intel Xeon).", "Together these used 34 vCPU-minutes.", "Of these, the runs added for a study of the band edges with spin–orbit coupling (methods run: r²SCAN, r²SCAN+SOC) used 24 vCPU-minutes.", "A calculation may also rest on runs that weren't added for it."]}}